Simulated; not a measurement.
{"material": "β-Ga₂O₃/β-AlIn₀.₅Ga₀.₅O₃ on β-Al₁.₂₅In₀.₂₅Ga₀.₅O₃(001)", "family": "junctions of β-Ga₂O₃'s alloys", "design": {"substrate": "beta-Al1.25In0.25Ga0.5O3", "face": "001", "first": "beta-Ga2O3", "second": "beta-AlIn0.5Ga0.5O3"}, "junction": "β-Ga₂O₃/β-AlIn₀.₅Ga₀.₅O₃ on β-Al₁.₂₅In₀.₂₅Ga₀.₅O₃(001)", "structure": "β-gallia", "substrate": "β-Al₁.₂₅In₀.₂₅Ga₀.₅O₃", "face": "(001)", "method": {"program": "dft", "version": "0.2.0 for most permittivities and relaxations of superlattices", "settings": "PAW at 520 eV. Each layer is relaxed in r²SCAN as a strained bulk crystal. Its band edges are those of a dielectric-dependent hybrid, which is PBE0 with its share of exact exchange set once to the inverse of the layer's electronic permittivity in r²SCAN. r²SCAN adds the shifts from a finer k-mesh and from spin–orbit coupling. The potentials at the atoms of an r²SCAN superlattice line up the two layers, whose middles are held while the interfaces relax, and the barriers are the mean of its two interfaces'."}, "check_against_measurements": {"summary": "The barrier for electrons was compared with 10 measured junctions of β-(Al,Ga)₂O₃ on β-Ga₂O₃ (Bhuiyan et al., 2020, 2021 and 2023; Wakabayashi et al., 2018), each a valence offset from photoemission plus measured gaps, with up to 52% Al, which was rounded to eighths. Its mean error was 0.07 eV in a value and 0.12 eV in a change between two junctions, but nine of the ten come from one laboratory and are uncertain by 0.15 to 0.2 eV, and four are on (100), which isn't offered here since its calculated value depends by up to 0.2 eV on where the alloy's cell is cut. The barrier for holes, on which the type of alignment rests, failed its check, and the face's effect, alloys with In or more Al, other substrates and the gaps are unchecked.", "properties": {"barrier for electrons": {"bar": "met", "least_change_taken_as_resolved": "0.2 eV"}}, "failed": {"barrier for holes": "an error in a change of 0.133 eV, against a bar of 0.06 and 0.125 for predicting no change"}}, "warnings": "An alloy is one small ordered cell, the interfaces are undoped, and the atoms don't vibrate. Whether a layer could be grown, or would relax its strain, separate or take another structure, is untested.", "definitions": "The barrier for electrons is the second layer's conduction edge less the first's, and that for holes is the first's valence edge less the second's. Of the four methods, the last is the result, and the only one that the check against measurements speaks of. The substrate only sets the lattice in the plane. Strain is positive under tension, against a lattice that in an alloy is interpolated linearly between calculated ones.", "barriers_from_the_first_layer_into_the_second_eV": {"r²SCAN": {"electrons": 0.129, "holes": -0.295}, "HSE06": {"electrons": 0.039, "holes": -0.295}, "dielectric-dependent hybrid": {"electrons": 0.119, "holes": -0.126}, "that hybrid with spin–orbit coupling": {"electrons": 0.119, "holes": -0.125}}, "calculated_alignment": "staggered (type II)", "layers": [{"material": "β-Ga₂O₃", "is_an_ordered_model_of_an_alloy": false, "strains_along_the_cell_vectors_in_the_plane_percent": [-0.79, -1.12], "principal_strains_in_the_plane_percent": [-1.12, -0.79], "strain_along_the_growth_percent": 0.6, "mean_bonds_A": {"Ga–O": 1.989, "Ga–O in tetrahedra": 1.839}, "electronic_permittivity_r2scan": 3.76, "share_of_exact_exchange": 0.266, "orbitals_of_the_edges_r2scan": {"valence": {"O 2p": 0.986, "Ga 3d": 0.007}, "conduction": {"O 2s": 0.321, "O 2p": 0.009, "Ga 4s": 0.654, "Ga 4p": 0.015}}, "gap_eV": {"r²SCAN": 3.118, "HSE06": 4.266, "dielectric-dependent hybrid": 5.149, "that hybrid with spin–orbit coupling": 5.149}, "structure_before_relaxing_A": {"symbols": ["O", "O", "O", "O", "O", "O", "O", "O", "O", "O", "O", "O", "Ga", "Ga", "Ga", "Ga", "Ga", "Ga", "Ga", "Ga"], "cell": [[12.157, 0.0, 0.0], [0.0, 3.005, 0.0], [-1.394635, 0.0, 5.67366]], "positions": [[1.852495, 0.0, 0.624103], [7.930995, 1.5025, 0.624103], [5.671451, 0.0, 1.458131], [11.749951, 1.5025, 1.458131], [9.444384, 0.0, 2.47939], [3.365884, 1.5025, 2.47939], [1.317982, 0.0, 3.194271], [7.396482, 1.5025, 3.194271], [5.090914, 0.0, 4.21553], [-0.987586, 1.5025, 4.21553], [8.90987, 0.0, 5.049558], [2.83137, 1.5025, 5.049558], [7.585705, 0.0, 1.781529], [1.507205, 1.5025, 1.781529], [3.176661, 0.0, 3.892131], [9.255161, 1.5025, 3.892131], [10.77697, 0.0, 1.1631], [4.69847, 1.5025, 1.1631], [-0.014605, 0.0, 4.51056], [6.063895, 1.5025, 4.51056]]}, "structure_after_relaxing_A": {"symbols": ["O", "O", "O", "O", "O", "O", "O", "O", "O", "O", "O", "O", "Ga", "Ga", "Ga", "Ga", "Ga", "Ga", "Ga", "Ga"], "cell": [[12.157, 0.0, 0.0], [0.0, 3.005, 0.0], [-1.382089, 0.0, 5.6748]], "positions": [[1.870684, 0.0, 0.62527], [7.949184, 1.5025, 0.62527], [5.67471, 0.0, 1.44289], [11.75321, 1.5025, 1.44289], [9.452411, 0.0, 2.484263], [3.373911, 1.5025, 2.484263], [1.3225, 0.0, 3.190537], [7.401, 1.5025, 3.190537], [5.1002, 0.0, 4.23191], [-0.9783, 1.5025, 4.23191], [8.904226, 0.0, 5.049531], [2.825726, 1.5025, 5.049531], [7.569621, 0.0, 1.791017], [1.491121, 1.5025, 1.791017], [3.205289, 0.0, 3.883783], [9.283789, 1.5025, 3.883783], [10.75025, 0.0, 1.147855], [4.67175, 1.5025, 1.147855], [0.02466, 0.0, 4.526946], [6.10316, 1.5025, 4.526946]]}}, {"material": "β-AlIn₀.₅Ga₀.₅O₃", "is_an_ordered_model_of_an_alloy": true, "strains_along_the_cell_vectors_in_the_plane_percent": [-1.92, -2.05], "principal_strains_in_the_plane_percent": [-2.05, -1.92], "strain_along_the_growth_percent": 1.76, "mean_bonds_A": {"In–O": 2.122, "Al–O": 1.959, "Al–O in tetrahedra": 1.785, "Ga–O in tetrahedra": 1.823}, "electronic_permittivity_r2scan": 3.44, "share_of_exact_exchange": 0.291, "orbitals_of_the_edges_r2scan": {"valence": {"O 2s": 0.006, "O 2p": 0.97, "Al 3p": 0.016}, "conduction": {"O 2s": 0.266, "O 2p": 0.136, "In 5s": 0.242, "In 5p": 0.024, "Al 3s": 0.1, "Al 3p": 0.009, "Ga 4s": 0.221}}, "gap_eV": {"r²SCAN": 2.951, "HSE06": 4.01, "dielectric-dependent hybrid": 5.142, "that hybrid with spin–orbit coupling": 5.143}, "structure_before_relaxing_A": {"symbols": ["O", "O", "O", "O", "O", "O", "O", "O", "O", "O", "O", "O", "In", "Al", "In", "Al", "Al", "Ga", "Al", "Ga"], "cell": [[12.157, 0.0, 0.0], [0.0, 3.005, 0.0], [-1.32054, 0.0, 5.739535]], "positions": [[1.860646, 0.0, 0.631349], [7.939146, 1.5025, 0.631349], [5.690493, 0.0, 1.47506], [11.768993, 1.5025, 1.47506], [9.476763, 0.0, 2.508177], [3.398263, 1.5025, 2.508177], [1.359697, 0.0, 3.231358], [7.438197, 1.5025, 3.231358], [5.145967, 0.0, 4.264474], [-0.932533, 1.5025, 4.264474], [8.975815, 0.0, 5.108186], [2.897315, 1.5025, 5.108186], [7.608971, 0.0, 1.802214], [1.530471, 1.5025, 1.802214], [3.22749, 0.0, 3.937321], [9.30599, 1.5025, 3.937321], [10.792159, 0.0, 1.176605], [4.713659, 1.5025, 1.176605], [0.044301, 0.0, 4.56293], [6.122801, 1.5025, 4.56293]]}, "structure_after_relaxing_A": {"symbols": ["O", "O", "O", "O", "O", "O", "O", "O", "O", "O", "O", "O", "In", "Al", "In", "Al", "Al", "Ga", "Al", "Ga"], "cell": [[12.157, 0.0, 0.0], [0.0, 3.005, 0.0], [-1.280061, 0.0, 5.770501]], "positions": [[1.663466, -0.0, 0.57361], [8.144749, 1.5025, 0.591673], [5.592898, -0.0, 1.457751], [11.705879, 1.5025, 1.432464], [9.715842, 0.0, 2.642386], [3.21959, 1.5025, 2.299874], [1.161097, -0.0, 3.128115], [7.657349, 1.5025, 3.470628], [5.284041, 0.0, 4.31275], [-0.828939, 1.5025, 4.338037], [9.213473, 0.0, 5.196891], [2.73219, 1.5025, 5.178828], [7.669905, 0.0, 1.939633], [1.356949, 1.5025, 1.704747], [3.207034, -0.0, 3.830869], [9.519991, 1.5025, 4.065754], [10.826184, 0.0, 1.191691], [4.604921, 1.5025, 1.099783], [0.050756, 0.0, 4.578811], [6.272019, 1.5025, 4.670718]]}}], "superlattice": {"thicknesses_A": {"β-AlIn₀.₅Ga₀.₅O₃": 14.4, "β-Ga₂O₃": 14.2}, "atoms_held": [1, 4, 7, 10, 13, 16, 19, 21, 23, 25, 26, 28, 31, 34, 37, 39, 41, 44, 46, 48, 51, 53, 54, 56, 58, 60, 63, 66, 69, 72, 75, 78, 80, 82, 85, 88, 91, 93, 95, 98], "structure_before_relaxing_A": {"symbols": ["O", "O", "O", "O", "O", "O", "O", "O", "O", "O", "O", "O", "O", "O", "O", "O", "O", "O", "O", "O", "O", "O", "O", "O", "O", "O", "O", "O", "O", "O", "In", "In", "In", "Al", "Al", "Al", "In", "In", "Al", "Al", "Al", "Al", "Al", "Ga", "Ga", "Ga", "Al", "Al", "Ga", "Ga", "O", "O", "O", "O", "O", "O", "O", "O", "O", "O", "O", "O", "O", "O", "O", "O", "O", "O", "O", "O", "O", "O", "O", "O", "O", "O", "O", "O", "O", "O", "Ga", "Ga", "Ga", "Ga", "Ga", "Ga", "Ga", "Ga", "Ga", "Ga", "Ga", "Ga", "Ga", "Ga", "Ga", "Ga", "Ga", "Ga", "Ga", "Ga"], "cell": [[12.157, 0.0, 0.0], [0.0, 3.005, 0.0], [5.501625, 0.0, 28.613252]], "positions": [[1.663466, 0.0, 0.57361], [12.540405, 0.0, 6.344111], [11.260344, 0.0, 12.114612], [8.144749, 1.5025, 0.591673], [6.864688, 1.5025, 6.362174], [5.584627, 1.5025, 12.132675], [5.592898, 0.0, 1.457751], [4.312837, 0.0, 7.228252], [3.032776, 0.0, 12.998753], [11.705879, 1.5025, 1.432464], [10.425818, 1.5025, 7.202965], [9.145757, 1.5025, 12.973466], [9.715842, 0.0, 2.642386], [8.435781, 0.0, 8.412887], [7.15572, 0.0, 14.183388], [3.21959, 1.5025, 2.299874], [1.939529, 1.5025, 8.070375], [12.816468, 1.5025, 13.840876], [1.161097, 0.0, 3.128115], [12.038036, 0.0, 8.898616], [7.657349, 1.5025, 3.470628], [6.377288, 1.5025, 9.241129], [5.284041, 0.0, 4.31275], [4.00398, 0.0, 10.083251], [11.328061, 1.5025, 4.338037], [10.048, 1.5025, 10.108538], [9.213473, 0.0, 5.196891], [7.933412, 0.0, 10.967392], [2.73219, 1.5025, 5.178828], [13.609129, 1.5025, 10.949329], [7.669905, 0.0, 1.939633], [6.389844, 0.0, 7.710134], [5.109783, 0.0, 13.480635], [1.356949, 1.5025, 1.704747], [12.233888, 1.5025, 7.475248], [10.953827, 1.5025, 13.245749], [3.207034, 0.0, 3.830869], [1.926973, 0.0, 9.60137], [9.519991, 1.5025, 4.065754], [8.23993, 1.5025, 9.836255], [10.826184, 0.0, 1.191691], [9.546123, 0.0, 6.962192], [8.266062, 0.0, 12.732693], [4.604921, 1.5025, 1.099783], [3.32486, 1.5025, 6.870284], [14.201799, 1.5025, 12.640785], [12.207756, 0.0, 4.578811], [10.927695, 0.0, 10.349312], [6.272019, 1.5025, 4.670718], [4.991958, 1.5025, 10.441219], [10.136487, 0.0, 17.888922], [8.754398, 0.0, 23.563722], [4.057987, 1.5025, 17.888922], [14.832898, 1.5025, 23.563722], [13.940513, 0.0, 18.706542], [12.558424, 0.0, 24.381342], [7.862013, 1.5025, 18.706542], [6.479924, 1.5025, 24.381342], [5.561214, 0.0, 19.747915], [16.336125, 0.0, 25.422715], [11.639714, 1.5025, 19.747915], [10.257625, 1.5025, 25.422715], [10.970392, 0.0, 14.779389], [9.588303, 0.0, 20.454189], [8.206214, 0.0, 26.128989], [4.891892, 1.5025, 14.779389], [15.666803, 1.5025, 20.454189], [14.284714, 1.5025, 26.128989], [14.748092, 0.0, 15.820762], [13.366003, 0.0, 21.495562], [11.983914, 0.0, 27.170362], [8.669592, 1.5025, 15.820762], [7.287503, 1.5025, 21.495562], [5.905414, 1.5025, 27.170362], [6.395118, 0.0, 16.638383], [5.013029, 0.0, 22.313183], [15.78794, 0.0, 27.987983], [12.473618, 1.5025, 16.638383], [11.091529, 1.5025, 22.313183], [9.70944, 1.5025, 27.987983], [3.678424, 0.0, 19.054669], [14.453335, 0.0, 24.729469], [9.756924, 1.5025, 19.054669], [8.374835, 1.5025, 24.729469], [12.853181, 0.0, 15.472635], [11.471092, 0.0, 21.147435], [10.089003, 0.0, 26.822235], [6.774681, 1.5025, 15.472635], [5.392592, 1.5025, 21.147435], [16.167503, 1.5025, 26.822235], [6.859053, 0.0, 18.411507], [5.476964, 0.0, 24.086307], [12.937553, 1.5025, 18.411507], [11.555464, 1.5025, 24.086307], [9.672552, 0.0, 16.115798], [8.290463, 0.0, 21.790598], [6.908374, 0.0, 27.465398], [3.594052, 1.5025, 16.115798], [14.368963, 1.5025, 21.790598], [12.986874, 1.5025, 27.465398]]}, "structure_after_relaxing_A": {"symbols": ["O", "O", "O", "O", "O", "O", "O", "O", "O", "O", "O", "O", "O", "O", "O", "O", "O", "O", "O", "O", "O", "O", "O", "O", "O", "O", "O", "O", "O", "O", "In", "In", "In", "Al", "Al", "Al", "In", "In", "Al", "Al", "Al", "Al", "Al", "Ga", "Ga", "Ga", "Al", "Al", "Ga", "Ga", "O", "O", "O", "O", "O", "O", "O", "O", "O", "O", "O", "O", "O", "O", "O", "O", "O", "O", "O", "O", "O", "O", "O", "O", "O", "O", "O", "O", "O", "O", "Ga", "Ga", "Ga", "Ga", "Ga", "Ga", "Ga", "Ga", "Ga", "Ga", "Ga", "Ga", "Ga", "Ga", "Ga", "Ga", "Ga", "Ga", "Ga", "Ga"], "cell": [[12.157, 0.0, 0.0], [0.0, 3.005, 0.0], [5.501625, 0.0, 28.613252]], "positions": [[1.722989, 0.0, 0.670722], [12.540405, 0.0, 6.344111], [11.297814, 0.0, 12.135812], [8.058259, 1.5025, 0.511716], [6.864688, 1.5025, 6.362174], [5.580298, 1.5025, 12.109265], [5.551489, 0.0, 1.496352], [4.312837, 0.0, 7.228252], [2.961954, -0.0, 12.89526], [11.725979, 1.5025, 1.422645], [10.425818, 1.5025, 7.202965], [9.177816, 1.5025, 13.02028], [9.700304, -0.0, 2.63065], [8.435781, 0.0, 8.412887], [7.081473, -0.0, 14.087021], [3.233306, 1.5025, 2.313083], [1.939529, 1.5025, 8.070375], [12.832374, 1.5025, 13.99071], [1.167756, 0.0, 3.147458], [12.038036, 0.0, 8.898616], [7.646733, 1.5025, 3.444495], [6.377288, 1.5025, 9.241129], [5.285562, 0.0, 4.34517], [4.00398, 0.0, 10.083251], [11.32326, 1.5025, 4.321491], [10.048, 1.5025, 10.108538], [9.213473, 0.0, 5.196891], [7.952259, 0.0, 10.969592], [2.73219, 1.5025, 5.178828], [13.543778, 1.5025, 10.942021], [7.652094, -0.0, 1.881187], [6.389844, 0.0, 7.710134], [5.000962, -0.0, 13.41363], [1.36932, 1.5025, 1.781455], [12.233888, 1.5025, 7.475248], [11.012801, 1.5025, 13.278543], [3.238447, 0.0, 3.837707], [1.926973, 0.0, 9.60137], [9.500015, 1.5025, 4.06058], [8.23993, 1.5025, 9.836255], [10.828169, 0.0, 1.218841], [9.546123, 0.0, 6.962192], [8.286161, -0.0, 12.721442], [4.596912, 1.5025, 1.063982], [3.32486, 1.5025, 6.870284], [14.103528, 1.5025, 12.662279], [12.207756, 0.0, 4.578811], [10.943633, 0.0, 10.356216], [6.272019, 1.5025, 4.670718], [4.983493, 1.5025, 10.427833], [10.164489, 0.0, 17.895448], [8.754398, 0.0, 23.563722], [4.019291, 1.5025, 17.884787], [14.832898, 1.5025, 23.563722], [13.940513, 0.0, 18.706542], [12.562798, 0.0, 24.406929], [7.862013, 1.5025, 18.706542], [6.478709, 1.5025, 24.351835], [5.561214, 0.0, 19.747915], [16.340394, 0.0, 25.442732], [11.639714, 1.5025, 19.747915], [10.247614, 1.5025, 25.404101], [10.887482, -0.0, 14.676085], [9.588303, 0.0, 20.454189], [8.186124, -0.0, 26.114243], [4.883736, 1.5025, 14.928708], [15.666803, 1.5025, 20.454189], [14.304195, 1.5025, 26.145544], [14.667042, -0.0, 15.738442], [13.366003, 0.0, 21.495562], [11.935745, 0.0, 27.186746], [8.708883, 1.5025, 15.879039], [7.287503, 1.5025, 21.495562], [5.925778, 1.5025, 27.125018], [6.44078, 0.0, 16.644595], [5.013029, 0.0, 22.313183], [15.890174, 0.0, 28.096208], [12.43465, 1.5025, 16.604486], [11.091529, 1.5025, 22.313183], [9.647585, 1.5025, 27.92967], [3.678424, 0.0, 19.054669], [14.484159, 0.0, 24.736609], [9.756924, 1.5025, 19.054669], [8.351414, 1.5025, 24.718878], [12.742095, -0.0, 15.399765], [11.471092, 0.0, 21.147435], [10.057611, -0.0, 26.767259], [6.848876, 1.5025, 15.4951], [5.392592, 1.5025, 21.147435], [16.177958, 1.5025, 26.900762], [6.868587, 0.0, 18.415579], [5.476964, 0.0, 24.086307], [12.921606, 1.5025, 18.39121], [11.555464, 1.5025, 24.086307], [9.703777, -0.0, 16.114367], [8.290463, 0.0, 21.790598], [6.897601, 0.0, 27.481941], [3.487743, 1.5025, 16.144776], [14.368963, 1.5025, 21.790598], [12.960591, 1.5025, 27.411514]]}}, "run_times": ["r²SCAN relaxation of a strained layer in the DFT code, 2 runs (20 atoms): 38 to 41 s each on 16 vCPUs (AMD EPYC, Intel Xeon).", "r²SCAN bands and permittivity of a strained layer in the DFT code, 2 runs (20 atoms): 57 to 188 s each on 16 vCPUs (AMD EPYC, Intel Xeon).", "r²SCAN, HSE06, dielectric-dependent hybrid and spin–orbit levels of a strained layer in the DFT code, 2 runs (20 atoms): 59 to 88 s each on 16 vCPUs (AMD EPYC).", "r²SCAN relaxation of the superlattice (100 atoms): 89 s on 16 vCPUs (AMD EPYC)."]}